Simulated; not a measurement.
{"formula": "SrGdAl3O7", "space_group": "Cmm2", "property": "altermagnetism and spin splitting", "method": {"name": "r²SCAN", "program": "dft", "known_error": "Its classing of a given order agreed with a second analysis for all 137 antiferromagnets in our tests, and r²SCAN overstated the largest splitting by 40% in the one metal that we set against photoemission (Yang et al., arXiv:2405.12575)."}, "notes": ["These values belong to the calculated collinear order, which may well not be the real one, and another order would have others.", "The remaining notes are on the crystal's structure and ground state.", "The gap in r²SCAN is typically 20 to 30% too narrow, by our tests.", "r²SCAN can choose the wrong magnetic order, or give one to a crystal that really has none."], "caution": "Some of these results are doubtful; see the notes after them.", "structure": {"cell": {"a": 10.979, "b": 11.11, "c": 5.143}, "sites": [["Sr", "4e", 0, 0.1612, 0], ["Gd", "4d", 0.3395, 0, 0.0239], ["Al", "4c", 0.25, 0.25, 0.5025], ["Al", "4d", 0.1481, 0, 0.4699], ["Al", "4e", 0, 0.3594, 0.5489], ["O", "2a", 0, 0, 0.3545], ["O", "2b", 0, 0.5, 0.7067], ["O", "4d", 0.159, 0, 0.8043], ["O", "4e", 0, 0.3724, 0.2116], ["O", "8f", 0.1258, 0.2905, 0.6956], ["O", "8f", 0.2185, 0.1226, 0.307]], "relaxed_in": "r²SCAN", "starting_structure": "a guess, made by putting other elements into another crystal's structure, and relaxing or resizing it with learned potentials"}, "values": {"is_altermagnet": true, "largest_spin_moment_within_a_sphere_μB": 6.87, "wave_type": "d", "mean_splitting_in_the_top_1_eV_of_filled_states_eV": 0.009, "mean_splitting_in_the_bottom_1_eV_of_empty_states_eV": 0.0, "largest_splitting_in_those_filled_states_eV": 0.061, "is_clearly_below_other_sorts_of_order": false, "best_other_order_less_best_altermagnet_meV_per_magnetic_atom": 0.0}, "ground_state": {"method": "r²SCAN", "program": "dft", "energy_above_hull_meV_per_atom": 11, "magnetic_order": "antiferromagnetic", "kind_of_order_is_decided_in_this_method": false}, "notes_on_the_results": {"notes": ["In the calculated order, spins are opposed in all of the Gd–Gd pairs at 3.53 Å. The real crystal's pattern can be another.", "It is an altermagnet, of d-wave type. No translation or inversion takes one spin's atoms to the other's, but a twofold rotation does. So the two spins' bands are split, with a sign that changes across two surfaces through Γ. Of the orders that were searched, the best that isn't an altermagnet lies within 0.5 meV per Gd of it, which is too close to rank. That compares the best order of each sort on the structure and k-points of the search's rougher runs, and so leaves out what each gains by relaxing. An order that alternates from cell to cell is no altermagnet. For each of the 5 distinct ways to double the cell, the one that is most like this order was also run, with no atom moved from this order's own relaxed structure. The lowest of those, which alternates across the (001) planes, lies within 0.5 meV per Gd of it, which is too close to rank. The energy that is given for the best other order counts the lowest of the doubled cells too.", "The splittings leave out spin–orbit coupling, and are between each band and the same band of the other spin at its k-point. A mean splitting is over a mesh of 251 k-points that is skewed to keep off the planes where symmetry allows no splitting. The largest splitting found in the top 1 eV of the filled states is 0.061 eV, between −0.81 and −0.75 eV from the valence top, at a point near k = (0.5, 0.05, 0.14). Bands are paired in order of energy, which understates a splitting where they cross. Here k is in the reciprocal axes of the conventional cell.", "The remaining notes are on the crystal's structure and ground state.", "The magnetic order is undecided, since the lowest states are too close to rank with confidence."]}, "run_times": {"this_property": ["r²SCAN single point with band energies (24 atoms, 128 k-points, bands at 125 k-points, spin-polarised): 2.5 min on 16 vCPUs (Intel Xeon).", "r²SCAN single point, 6 runs (spin-polarised): from 16 s (24 atoms, 64 k-points) to 47 s (48 atoms, 32 k-points) on 16 vCPUs, summing to 2.8 min.", "Together these used 85 vCPU-minutes."]}}